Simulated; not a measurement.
{"formula": "Ti3Ir2Ge3", "space_group": "P-62m", "property": "relaxed structure and formation energy", "method": {"name": "r²SCAN", "program": "dft", "known_error": "On alloys and other crystals with few anions or none in our tests, it missed measured formation enthalpies by 0.05 eV per atom and volumes by 1.5% on average. Its competing phases and elements may have used any of our builds. Put on one zero, their energies agreed within 0.13 meV per atom in nine of ten, but about one magnetic run in fifty ended in another state."}, "notes": ["A learned potential took the relaxation's first steps, and DFT finished it. No distortion of lower symmetry was looked for, except any that an order of spins or orbitals brings, so the crystal may be unstable against one.", "The values with spin–orbit coupling rest on a further run, with no atom moved and the spins started along c. All the others leave it out.", "The hull is built from a list of measured and predicted phases of these elements, in the same method. Most of those were relaxed by a learned potential and then loosely by DFT, which in a few left the potential's cell as it was.", "In our tests the cohesive energies of 22 transition metals missed by 0.4 eV per atom on average, and a compound carries its elements' errors in proportion.", "The states at the Fermi level are averaged over about 0.1 eV.", "The formation energy is relative to ω-Ti (lower in r²SCAN than its usual form), fcc Ir and diamond Ge.", "Our list of phases has no other structure of this formula, so none was compared."], "caution": "Some of these results are doubtful; see the notes after them.", "values": {"formation_energy_eV_per_atom": -0.681, "energy_above_hull_meV_per_atom": 67, "cohesive_energy_eV_per_atom": 5.67, "band_gap_eV": 0.0, "states_at_fermi_level_per_eV_per_atom": 0.41, "unenhanced_sommerfeld_coefficient_mJ_per_K2_per_mol_of_atoms": 0.97, "density_g_per_cm3": 9.76, "volume_Å3_per_atom": 15.87, "magnetic_order": "ferrimagnetic", "kind_of_order_is_decided_in_this_method": false, "net_moment_μB_per_formula_unit": 0.4, "formation_energy_with_spin_orbit_eV_per_atom": -0.677, "band_gap_with_spin_orbit_eV": 0.0, "states_at_fermi_level_with_spin_orbit_per_eV_per_atom": 0.44, "dimensions_of_bonding": 3, "is_polar": false, "nearest_neighbours_Å": {"Ir–Ge": 2.54, "Ti–Ge": 2.7}, "neighbours": {"Ti": "6 Ge (4 at 2.70 and 2 at 2.99 Å), 4 Ir at 2.74 Å and 2 Ti at 2.92 Å", "Ir": "3 Ge at 2.54 Å, 6 Ti at 2.74 Å and 2 Ir at 2.92 Å", "Ge": "2 Ir at 2.54 Å, 6 Ti (4 at 2.70 and 2 at 2.99 Å) and 2 Ge at 2.92 Å"}, "lowest_mixture_of_other_formulas": [{"formula": "TiIrGe", "space_group": "Pnma", "share_of_atoms": 0.75, "formation_energy_eV_per_atom": -0.776, "structure_is_from": "the Materials Project"}, {"formula": "Ti5Ge4", "space_group": "Pnma", "share_of_atoms": 0.225, "formation_energy_eV_per_atom": -0.737, "structure_is_from": "the Materials Project"}, {"formula": "Ge", "share_of_atoms": 0.025}], "energy_above_that_mixture_meV_per_atom": 67}, "structure": {"cell": {"a": 7.089, "c": 2.917}, "sites": [["Ti", "3f", 0.3448, 0, 0], ["Ir", "2d", "1/3", "2/3", 0.5], ["Ge", "3g", 0.7127, 0, 0.5]], "relaxed_in": "r²SCAN", "before_relaxation": {"source": "a calculated one from the Alexandria database", "space_group": "P-62m", "cell": {"a": 7.116, "c": 2.932}, "sites": [["Ti", "3f", 0.3512, 0, 0], ["Ir", "2d", "1/3", "2/3", 0.5], ["Ge", "3g", 0.7222, 0, 0.5]]}}, "notes_on_the_results": {"notes": ["The magnetic order is undecided, since most of the net moment is that of Ti spins, alone or in chains or layers, on which the other spins' couplings largely cancel, and no order was obtained that differs only in that these alternate. DFT often gives a metal weak moments that the real one lacks, so this one's may not be real."]}, "run_times": {"relaxation_and_ground_state": ["The learned potential PET-MAD, first guess at the structure, which DFT may not use (8 atoms): 9 s on 4 vCPUs (Intel Xeon).", "r²SCAN single point, 13 runs: from 10 s (8 atoms, 300 k-points, light settings) to 45 s (8 atoms, 833 k-points, spin-polarised) on 4 vCPUs (AMD EPYC), summing to 5.1 min.", "r²SCAN single point, 3 runs (spin-polarised): from 21 s (8 atoms, 833 k-points) to 30 s (16 atoms, 216 k-points, light settings) on 16 vCPUs (AMD EPYC), summing to 77 s.", "r²SCAN relaxation (8 atoms, 351 k-points, 8 steps): 31 s on 4 vCPUs (AMD EPYC).", "r²SCAN relaxation, 3 runs (8 atoms): from 13 s (833 k-points, 5 steps) to 33 s (833 k-points, spin-polarised, 5 steps) on 16 vCPUs (AMD EPYC), summing to 70 s.", "r²SCAN single point (16 atoms, 216 k-points, spin-polarised, light settings): 52 s on 16 vCPUs (AMD EPYC).", "r²SCAN single point with band energies (8 atoms, 833 k-points, bands at 292 k-points, spin-polarised): 47 s on 16 vCPUs (AMD EPYC).", "r²SCAN single point with density of states (8 atoms, 150 k-points, 1,200-point k-mesh for the density of states, spin-polarised): 21 s on 16 vCPUs (AMD EPYC).", "r²SCAN+SOC single point with density of states (8 atoms, 150 k-points, 1,200-point k-mesh for the density of states): 48 s on 16 vCPUs (AMD EPYC).", "Together these used 1.8 vCPU-hours."]}}